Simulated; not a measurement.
{"formula": "NaWF5", "space_group": "C2/c", "property": "effective masses", "method": {"name": "r²SCAN+U without spin–orbit coupling or phonons, as the bare bands' conductivity masses, averaged over each edge's carriers at 300 K", "program": "The DFT code and BoltzTraP2 26.3.1"}, "notes": ["A carrier's mass is the harmonic mean over directions.", "The distance to the next band is the least at one k-point, among the states within 0.1 eV of the edge.", "Spin–orbit coupling on its heavy atoms can change the masses markedly.", "The moments are held in their order, which a real crystal may have lost at 300 K. Another order, even of nearly the same energy, can halve or double a heavy mass.", "Values are capped at 50 mₑ. A heavier mass is only rough, and the interpolation's noise can make it far too light.", "These masses can depend strongly on the U, and with the same U two codes differed by a quarter in one of our tests. Real carriers in such a crystal may hop as small polarons, which are left out.", "Coordinates of k are in the reciprocal axes of the conventional cell.", "The remaining notes are on the crystal's structure and ground state.", "The gap in r²SCAN+U may be too narrow, but a U on Mo or W can also open a gap in a crystal that is really a metal.", "The magnetic orders were compared without spin–orbit coupling, which is strong on W, and can change which is lowest.", "r²SCAN+U can choose the wrong magnetic order, or give one to a crystal that really has none."], "caution": "Some of these results are doubtful; see the notes after them.", "values": {"electron_mass_mₑ": 32, "electron_masses_by_direction_mₑ": {"along b": 20, "along a": 24, "normal to the ab plane": "over 50"}, "electron_density_of_states_mass_mₑ": 17, "effective_density_of_conduction_states_at_300_K_per_cm3": 1.7e+21, "conduction_bottom_at": "zone-boundary point k = (0.5, 0.5, 0)", "distance_to_the_next_conduction_band_of_its_spin_eV": 0.95, "hole_mass_mₑ": "over 50", "hole_masses_by_direction_mₑ": {"at 2° from c": "over 50", "at 2° from the normal to the bc plane": "over 50", "along b": "over 50"}, "hole_density_of_states_mass_mₑ": 35, "effective_density_of_valence_states_at_300_K_per_cm3": 5.1e+21, "valence_top_at": "zone-boundary point k = (0.5, 0.5, −0.5)", "distance_to_the_next_valence_band_of_its_spin_eV": 0.29}, "structure": {"cell": {"a": 9.174, "b": 6.667, "c": 7.809, "beta": 115.39}, "sites": [["Na", "4e", 0, 0.471, 0.25], ["W", "4a", 0, 0, 0], ["F", "4e", 0, 0.1034, 0.25], ["F", "8f", 0.0173, 0.2864, 0.9661], ["F", "8f", 0.2321, 0.0241, 0.6231]], "relaxed_in": "r²SCAN+U (U = 3 eV on W)", "starting_structure": "a calculated one from the Alexandria database"}, "ground_state": {"method": "r²SCAN+U", "program": "dft", "energy_above_hull_meV_per_atom": 2, "magnetic_order": "antiferromagnetic"}, "notes_on_the_results": {"notes": ["Electrons, whose edge lies at the zone-boundary point k = (0.5, 0.5, 0): 20.0 mₑ along b, 24.2 along a and 310 normal to the ab plane, with a harmonic mean of 31.7. Their density-of-states mass, with all bands and valleys, is 16.9 mₑ. At the edge's own wavevector, the next band of its spin lies 1.06 eV higher. Among the states within 0.1 eV of the edge, that vertical distance falls to about 0.95 eV.", "Holes, whose edge lies at the zone-boundary point k = (0.5, 0.5, −0.5): 100 mₑ at 2° from c, 450 at 2° from the normal to the bc plane and 720 along b, with a harmonic mean of 230. Their density-of-states mass, with all bands and valleys, is 34.5 mₑ. At the edge's own wavevector, the next band of its spin lies 0.32 eV lower. Among the states within 0.1 eV of the edge, that vertical distance falls to about 0.29 eV.", "The remaining notes are on the crystal's structure and ground state.", "The lowest calculated mixture of competing phases rests on the fitted energy of W, with which that metal's compounds are usually off by 0.1 eV for each of its atoms, and seldom by over 0.3. Alloys and other metal-rich compounds of W are left out in r²SCAN+U, and one of them might lower the mixture.", "In rougher runs, whose k-points may differ, another magnetic order lies only 3.0 meV per W above the one that is given, and has a gap in r²SCAN+U that is about 0.4 eV narrower."], "on_the_method": {"known_error": "We have no test on magnets or on bands as narrow as its electrons' and holes', whose masses depend strongly on the functional and the U, and whose real carriers often hop as small polarons."}}, "run_times": {"this_property": ["r²SCAN+U single point with band energies, 4 runs (14 atoms, 196 k-points, spin-polarised): from 34 s to 78 s (both of those: bands at 320 k-points) on 16 vCPUs (Intel Xeon), summing to 3.2 min.", "BoltzTraP2, band interpolation and Boltzmann transport (14 atoms, 6 bands, 221 irreducible k-points): 5 s on 4 vCPUs (Intel Xeon).", "Together these used 52 vCPU-minutes."]}}